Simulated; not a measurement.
{"formula": "HfV2O6", "space_group": "Cm", "property": "Bader charges", "method": {"name": "r²SCAN+U (U = 1 eV on V), with Bader's analysis of the density", "program": "our DFT code", "known_error": "In our tests on over 100 crystals, our DFT code's and VASP's mean charges of an element differed by 0.01 e in the median, and by about 0.3 e at most, in perchlorates, where our DFT code's match a calculation with all the electrons."}, "notes": ["A Bader charge is not an oxidation state: in a salt it's usually smaller, and in an alloy it also counts how the atoms share the space.", "Our own script averages the atoms' charges, and gives any maximum of the density on a bond between two like atoms of a non-metal or metalloid to those atoms.", "The values leave out spin–orbit coupling.", "The remaining notes are on the crystal's structure and ground state.", "r²SCAN+U can choose the wrong magnetic order, or give one to a crystal that really has none.", "A U can give moments to a compound with one d electron that really has none, as it does the metal SrVO₃, and VO₂, whose ions really pair."], "values": {"mean_charges_e": {"Hf": 2.79, "V": 2.21, "O": -1.2}, "mean_basin_volumes_Å3": {"Hf": 10.1, "V": 7.1, "O": 12.8}}, "structure": {"cell": {"a": 9.669, "b": 3.629, "c": 6.523, "beta": 118.2}, "sites": [["Hf", "2a", 0, 0, 0], ["V", "2a", 0.163, 0, 0.608], ["V", "2a", 0.7994, 0, 0.3558], ["O", "2a", 0.0107, 0, 0.6846], ["O", "2a", 0.2335, 0, 0.3482], ["O", "2a", 0.3464, 0, 0.8814], ["O", "2a", 0.6282, 0, 0.0634], ["O", "2a", 0.7077, 0, 0.5732], ["O", "2a", 0.9496, 0, 0.2752]], "relaxed_in": "r²SCAN+U (U = 1 eV on V)", "starting_structure": "a calculated one from the Alexandria database"}, "ground_state": {"method": "r²SCAN+U", "program": "our DFT code", "energy_above_hull_meV_per_atom": 70, "magnetic_order": "antiferromagnetic"}, "notes_on_the_results": {"notes": ["The remaining notes are on the crystal's structure and ground state.", "Another structure of this formula, one from Alexandria in space group C2/m, lies 13 meV per atom below the crystal."]}, "run_times": {"this_property": ["Our DFT code, r²SCAN+U single point with Bader charges (18 atoms, 200 k-points, spin-polarised): 43 s on 16 vCPUs (AMD EPYC)."]}}